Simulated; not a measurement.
{"material": "amorphous Si₇₆P₂₄ oxide", "nominal_atomic_percent": {"O": 67.95, "P": 7.69, "Si": 24.36}, "how_its_cells_were_made": "The learned potential PET-MAD-S 1.6 cooled 6 melts of about 102 atoms (starting temperature 4200 to 4500 K) at 92 to 99 K/ps, with its pressure corrected to DFT's, to 45% of their starting temperature, and then to 300 K in a few ps. VASP, in r²SCAN+rVV10 without spin, then relaxed each glass's atoms and volume at 0 K. Springs kept the hot anions from pairing. So fast a quench leaves more disorder than a real glass has, and the composition may really crystallise or unmix.", "cell": "Number 5 of 6. One cell's values scatter about the glass's.", "atoms_in_the_cell": {"O": 70, "P": 8, "Si": 25}, "structure": {"method": "A learned potential's quench, last relaxed in r²SCAN+rVV10 by our DFT code.", "cubic_cell_side_angstrom": 11.348, "positions_angstrom": {"O": [[6.49, 10.36, 8.05], [8.39, 0.4, 9.42], [7.59, 8.47, 3.63], [0.97, 9.01, 4.83], [5.59, 3.36, 7.29], [11.15, 7.17, 0.89], [1.36, 0.38, 1.36], [0.17, 0.2, 4.51], [9.95, 1.99, 3.8], [8.98, 11.16, 4.58], [3.65, 2.66, 10.07], [5.17, 8.09, 4.38], [8.96, 9.54, 8.08], [0.43, 0.23, 9.5], [4.36, 5.07, 8.94], [8.63, 6.13, 7.23], [11.01, 10.14, 0.13], [7.7, 2.69, 8.24], [10.14, 8.58, 3.37], [11.02, 5.47, 5.89], [6.24, 5.88, 3.69], [11.13, 10.33, 6.81], [1.92, 2.91, 0.65], [4.23, 3.6, 4.11], [3.71, 6.16, 4.0], [10.76, 4.37, 3.51], [6.52, 10.34, 4.97], [10.35, 11.28, 2.38], [2.07, 9.79, 10.56], [3.26, 2.02, 6.12], [5.44, 0.98, 9.08], [6.76, 1.34, 6.38], [5.83, 2.47, 2.41], [7.71, 3.64, 5.86], [0.67, 6.74, 3.67], [11.33, 9.02, 9.07], [8.82, 7.39, 10.78], [3.15, 0.44, 8.2], [7.57, 3.56, 1.16], [10.12, 2.97, 1.53], [10.2, 1.97, 8.32], [9.13, 6.64, 4.7], [4.03, 6.54, 10.92], [8.75, 6.75, 2.01], [3.68, 4.95, 6.36], [1.11, 1.5, 7.25], [9.51, 5.08, 0.15], [10.48, 7.83, 6.78], [5.97, 5.96, 7.12], [7.1, 8.11, 6.27], [1.78, 4.54, 4.6], [0.99, 9.33, 2.33], [2.32, 4.92, 10.32], [4.72, 11.05, 6.59], [6.41, 7.49, 11.35], [4.76, 7.22, 2.07], [3.97, 0.26, 11.14], [5.12, 1.04, 4.33], [7.53, 9.45, 10.28], [0.83, 2.45, 2.88], [4.3, 9.06, 0.35], [9.02, 2.67, 10.53], [1.03, 2.79, 9.55], [2.21, 11.05, 5.98], [2.64, 6.96, 8.82], [7.09, 7.39, 8.93], [4.35, 9.83, 9.2], [5.17, 4.41, 0.86], [3.32, 1.68, 2.56], [5.92, 2.13, 11.32]], "P": [[7.0, 2.82, 6.83], [10.76, 2.98, 2.91], [6.04, 3.25, 1.08], [3.27, 5.97, 9.67], [5.08, 6.75, 3.54], [2.57, 0.98, 6.88], [7.48, 7.91, 10.33], [10.11, 0.35, 3.87]], "Si": [[4.58, 2.21, 3.42], [7.82, 10.35, 8.88], [0.27, 10.55, 1.56], [1.93, 1.81, 1.8], [0.38, 1.6, 8.68], [3.64, 10.08, 10.62], [2.24, 3.3, 10.47], [10.48, 9.15, 7.7], [4.83, 7.57, 0.5], [6.61, 8.76, 4.86], [5.8, 0.28, 5.56], [0.55, 10.09, 10.12], [9.02, 3.62, 0.45], [0.79, 10.43, 5.56], [8.82, 1.92, 9.12], [4.91, 11.02, 8.21], [0.42, 5.36, 4.46], [9.73, 6.63, 0.69], [4.72, 1.51, 10.39], [4.88, 4.83, 7.41], [8.88, 7.56, 3.39], [9.8, 6.51, 6.16], [3.37, 4.76, 4.8], [7.21, 6.91, 7.34], [0.38, 8.33, 3.46]]}}, "density": {"method": "The volume that VASP's r²SCAN+rVV10 gave after the learned potential's quench.", "known_error": "It was 4% from the measured density (root mean square) in 45 oxide glasses and dense films.", "g_per_cm3": 2.35}, "thermal_conductivity": {"method": "Calculated by the harmonic theory of Allen and Feldman, in r²SCAN+rVV10 without spin, by our plane-wave PAW DFT code. That relaxed the cell's atoms again at its volume, to 0.003 eV/Å, and found its force constants by perturbation theory, at 500 eV and Γ. They were interpolated to 4×4×4 wavevectors, with the long-ranged forces of the Born charges. A mode's diffusivity sums its couplings to the others by the heat flux, and we gave that sum's delta function a Gaussian's standard deviation of 1.5 meV, which is four spacings of the lower half of the modes. The modes have Bose–Einstein statistics, and the structure is frozen at every temperature. Anharmonicity, the long free paths of sound waves, any electrons' heat and a film's interfaces are left out.", "known_error": "It usually reads low, and it failed its check on films. For about 55 bulk oxide glasses at room temperature, it gave a median 0.8 of the measured value, and 0.65 to 1.1 for eight in ten. About a quarter of those were measured as diffusivities, which we multiplied by our own heat capacities. For 19 oxide and nitride films the median was 0.8 too, but that range was 0.5 to 1.6, and it predicted the changes between one laboratory's films no better than assuming none. In–Zn and In–Ga–Zn oxides read 0.45 to 0.75, and no oxide of Hf or Zr could be checked. Other temperatures are nearly unchecked, and the cold values can be much lower still, as Si₃N₄'s was at 100 K.", "at_300_k_w_per_m_k": 0.961, "along_x_y_and_z_at_300_k_w_per_m_k": [0.932, 0.925, 1.03], "by_temperature_w_per_m_k": {"100 K": 0.494, "150 K": 0.677, "200 K": 0.803, "250 K": 0.894, "300 K": 0.961, "400 K": 1.05, "500 K": 1.11, "600 K": 1.15}}, "dielectric_response": {"method": "Perturbation theory in r²SCAN+rVV10 by our DFT code, on a shifted 2×2×2 mesh, with the ions' part from the harmonic modes at Γ. One soft mode can dominate that part in a cell.", "known_error": "These weren't themselves checked against measurements. In 356 oxide cells both constants were a median 2% above those of a method in VASP, whose static constant erred by about 25% against measured oxides. That one was 1.6 to 1.8 times too high for five of nine films with much La or Zr, and only 0.4 to 0.6 of the four highest measured constants, those of Nb₂O₅, SrTa₂O₆, LaLuO₃ and a bismuth borate.", "electronic_dielectric_constant": 2.22, "static_dielectric_constant": 4.48, "mean_born_charges_e": {"O": -1.6, "P": 3.49, "Si": 3.35}}, "run_times": ["r²SCAN+rVV10 relaxation, perturbation theory with a field and Allen–Feldman sums in our DFT code (103 atoms): 427 s on 16 vCPUs (AMD EPYC)."]}